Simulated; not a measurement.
{"formula": "BaMg5Au3", "space_group": "Cmcm", "property": "plasma frequency and Fermi velocity", "method": {"name": "r²SCAN", "program": "The DFT code and BoltzTraP2 26.3.1", "known_error": "In our tests on 28 metals, its plasma frequencies missed the measured ones by 13% in the median and were mostly too high, most of all in the magnets Fe and FeSn, at 1.7 and 2.6 times the measured."}, "notes": ["BoltzTraP2 interpolated the bands from 4487 irreducible k-points. The sums over the Fermi surface are at 300 K, without spin–orbit coupling. The plasma frequency is Drude's, unscreened. All electrons are taken to have one mean free path λ, which isn't calculated. Correlations that make electrons heavier are left out."], "structure": {"cell": {"a": 4.364, "b": 14.361, "c": 13.602}, "sites": [["Ba", "4c", 0, 0.1646, 0.25], ["Mg", "4a", 0, 0, 0], ["Mg", "8f", 0, 0.1986, 0.5596], ["Mg", "8f", 0, 0.4417, 0.1442], ["Au", "4c", 0, 0.8778, 0.25], ["Au", "8f", 0, 0.3853, 0.547]], "relaxed_in": "r²SCAN", "starting_structure": "a calculated one from the Alexandria database"}, "values": {"plasma_frequency_eV": 4.41, "rms_fermi_velocity_1e5_m_per_s": 5.8, "resistivity_times_mean_free_path_1e-16_ohm_m2": 16.4, "lowest_plasma_frequency_eV": 3.26, "highest_plasma_frequency_eV": 5.15, "resistivity_times_mean_free_path_along_best_axis_1e-16_ohm_m2": 12.4, "resistivity_times_mean_free_path_along_worst_axis_1e-16_ohm_m2": 28.9}, "ground_state": {"method": "r²SCAN", "program": "dft", "energy_above_hull_meV_per_atom": 21, "magnetic_order": "none"}, "notes_on_the_results": {"notes": ["The plasma frequency is 5.15 eV along a, 4.60 along c and 3.26 along b, with a root mean square of 4.41. On their own k-mesh, these sums have 0.52 states per eV and atom at the Fermi level.", "The resistivity times λ is 12.4 × 10⁻¹⁶ Ω m² along a, 14.7 along c and 28.9 along b, with a harmonic mean of 16.4."]}, "run_times": {"this_property": ["r²SCAN single point with band energies, 17 runs (18 atoms, 108 k-points): from 22 s (bands at 50 k-points) to 74 s (bands at 748 k-points) on 16 vCPUs (AMD EPYC), summing to 16 min.", "BoltzTraP2, band interpolation and Boltzmann transport, 5 runs (18 atoms, 10 bands): from 4 s (50 irreducible k-points) to 19 s (1,615 irreducible k-points) on 4 vCPUs (AMD EPYC), summing to 41 s.", "BoltzTraP2, band interpolation and Boltzmann transport (18 atoms, 10 bands, 4,487 irreducible k-points): 90 s on 32 vCPUs (AMD EPYC).", "Together these used 5.0 vCPU-hours."]}}